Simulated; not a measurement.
{"formula": "Ce2CuS4", "space_group": "P2_1/m", "property": "relaxed structure and formation energy", "method": {"name": "r²SCAN", "program": "dft", "known_error": "On compounds other than oxides and halides in our tests, it missed measured formation enthalpies by 0.06 eV per atom and volumes by 1.6% on average. Its competing phases and elements may have used any of our builds. Put on one zero, their energies agreed within 0.13 meV per atom in nine of ten, but about one magnetic run in fifty ended in another state."}, "notes": ["A learned potential took the relaxation's first steps, and DFT finished it. No distortion of lower symmetry was looked for, except any that an order of spins or orbitals brings, so the crystal may be unstable against one.", "The hull is built from a list of measured and predicted phases of these elements, in the same method. Most of those were relaxed by a learned potential and then loosely by DFT, which in a few left the potential's cell as it was.", "In our tests the cohesive energies of 22 transition metals missed by 0.4 eV per atom on average, and a compound carries its elements' errors in proportion.", "The states at the Fermi level are averaged over about 0.1 eV.", "A label such as Ce1 counts that element's sites, in the structure's order.", "The formation energy is relative to fcc Ce, fcc Cu and orthorhombic S₈.", "r²SCAN leaves the 4f electron of trivalent Ce at the Fermi level, which can make an insulator a metal. A partly filled 4f shell has several states in r²SCAN, and a calculation can end in one that is up to 0.1 eV per atom above the lowest.", "r²SCAN can give a metal moments that are too large, or that the real one lacks, and can choose the wrong order.", "The moment on Ce is the spin alone, without the orbital moment, which opposes the spin and is usually larger."], "caution": "Some of these results are doubtful; see the notes after them.", "values": {"formation_energy_eV_per_atom": -1.805, "energy_above_hull_meV_per_atom": 34, "cohesive_energy_eV_per_atom": 5.18, "band_gap_eV": 0.0, "states_at_fermi_level_per_eV_per_atom": 0.49, "unenhanced_sommerfeld_coefficient_mJ_per_K2_per_mol_of_atoms": 1.15, "density_g_per_cm3": 5.25, "volume_Å3_per_atom": 21.33, "magnetic_order": "ferrimagnetic", "kind_of_order_is_decided_in_this_method": false, "net_moment_μB_per_formula_unit": 0.07, "dimensions_of_bonding": 3, "is_polar": false, "nearest_neighbours_Å": {"Cu–S": 2.24, "Ce–S": 2.82}, "neighbours": {"Ce1": "8 S at 2.82 to 3.10 Å and 1 Cu at 3.22 Å", "Ce2": "8 S at 2.83 to 3.08 Å", "Cu": "4 S (2 at 2.24, 1 at 2.27 and 1 at 2.28 Å) and 1 Ce at 3.22 Å [CuS₄, with angles of 86, 112, 113 and 118°]", "S1": "1 Cu at 2.28 Å and 4 Ce (1 at 2.82, 1 at 2.83 and 2 at 3.08 Å)", "S2": "1 Cu at 2.27 Å and 4 Ce (1 at 2.84, 1 at 2.85 and 2 at 3.10 Å)", "S3": "1 Cu at 2.24 Å and 4 Ce (1 at 2.98, 2 at 2.99 and 1 at 3.01 Å)"}, "lowest_mixture_of_other_formulas": [{"formula": "Ce3Cu2S7", "space_group": "P6_3", "share_of_atoms": 0.429, "formation_energy_eV_per_atom": -1.651, "structure_is_by_analogy": true}, {"formula": "Ce3S5", "space_group": "Pnma", "share_of_atoms": 0.286, "formation_energy_eV_per_atom": -2.314, "structure_is_by_analogy": true}, {"formula": "CeCuS2", "space_group": "Pnma", "share_of_atoms": 0.286, "formation_energy_eV_per_atom": -1.645, "structure_is_from": "Alexandria"}], "energy_above_that_mixture_meV_per_atom": 34}, "structure": {"cell": {"a": 6.702, "b": 5.796, "c": 8.057, "beta": 107.41}, "sites": [["Ce", "2e", 0.2525, 0.25, 0.0624], ["Ce", "2e", 0.2696, 0.25, 0.5681], ["Cu", "2e", 0.7559, 0.25, 0.1895], ["S", "2e", 0.5693, 0.25, 0.3841], ["S", "2e", 0.5761, 0.25, 0.9015], ["S", "4f", 0.0126, 0.5123, 0.2573]], "relaxed_in": "r²SCAN", "before_relaxation": {"source": "a calculated one from the Alexandria database", "space_group": "P2_1/m", "cell": {"a": 6.388, "b": 6.295, "c": 7.732, "beta": 107.68}, "sites": [["Ce", "2e", 0.2293, 0.25, 0.0574], ["Ce", "2e", 0.2445, 0.25, 0.5615], ["Cu", "2e", 0.7572, 0.25, 0.19], ["S", "2e", 0.5578, 0.25, 0.3864], ["S", "2e", 0.5585, 0.25, 0.8931], ["S", "4f", 0.0156, 0.5109, 0.2566]]}}, "notes_on_the_results": {"notes": ["Another order lies about as low in the rougher runs, and the net moment is small, so the kind of order isn't decided.", "Through its 8 S, Ce1 shares faces with 2 Ce, edges with 6 Ce and 4 Cu, and corners with 6 Ce. Through its 8 S, Ce2 shares faces with 2 Ce, edges with 6 Ce and 3 Cu, and corners with 6 Ce and 2 Cu. Through its 4 S, Cu shares edges with 7 Ce, and corners with 2 Ce.", "Another structure of this formula, one built by analogy with a form of La₂CuS₄, in space group P2_1/c, lies 13 meV per atom below the crystal. That structure has a formation energy of −1.818 eV per atom and 21.6 Å³ per atom, and is listed with 28 atoms in its primitive cell. On its own mesh of k-points, that structure's gap is 0.8 eV in r²SCAN (a full calculation may find another magnetic order, and a gap that differs by about 1 eV).", "The CeCuS₂ in the mixture lies 8 meV per atom below a measured form, which is in space group P2_1/c (COD 7222562)."]}, "run_times": {"relaxation_and_ground_state": ["The learned potential PET-MAD, first guess at the structure, which DFT may not use (14 atoms): 13 s on 4 vCPUs (AMD EPYC).", "r²SCAN single point (14 atoms, 30 k-points, spin-polarised): 2.1 min on 4 vCPUs (Intel Xeon).", "r²SCAN single point, 31 runs (spin-polarised): from 39 s (14 atoms, 120 k-points, light settings) to 9.5 min (28 atoms, 60 k-points, light settings) on 16 vCPUs, summing to 73 min.", "r²SCAN relaxation, 4 runs (spin-polarised): from 2.9 min (14 atoms, 144 k-points, 6 steps) to 8.2 min (14 atoms, 288 k-points, 5 steps) on 16 vCPUs, summing to 26 min.", "r²SCAN single point (14 atoms, 120 k-points, light settings): 20 s on 4 vCPUs (Intel Xeon).", "r²SCAN single point, 8 runs (28 atoms, 60 k-points, spin-polarised, light settings): 60 s to 2.4 min each on 16 vCPUs, summing to 11 min.", "r²SCAN single point with band energies, 3 runs (14 atoms, 288 k-points, bands at 234 k-points, spin-polarised): 3.1 to 10 min each on 16 vCPUs (AMD EPYC), summing to 22 min.", "Together these used 35 vCPU-hours."]}}